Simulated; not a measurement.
{"formula": "La3Os2O10", "space_group": "C2/m", "property": "a calculation that gave no result", "of": {"calculation": "an absorption spectrum", "settings": {"gap": "HSE06", "wavelength": 589, "thickness": 500}}, "method": {"name": "an absorption spectrum, for the crystal as relaxed in r²SCAN", "program": "dft"}, "notes": ["The remaining notes are on the crystal's structure and ground state.", "The magnetic orders were compared without spin–orbit coupling, which is strong on Os, and can change which is lowest.", "r²SCAN can choose the wrong magnetic order, or give one to a crystal that really has none."], "caution": "The crystal's structure or ground state is in some doubt; see the notes after the results.", "structure": {"cell": {"a": 7.908, "b": 7.972, "c": 6.967, "beta": 115.77}, "sites": [["La", "2a", 0, 0, 0], ["La", "4h", 0, 0.2576, 0.5], ["Os", "4i", 0.3674, 0, 0.8232], ["O", "4i", 0.0974, 0, 0.7174], ["O", "4i", 0.3255, 0, 0.5258], ["O", "4i", 0.3587, 0, 0.1033], ["O", "8j", 0.1383, 0.263, 0.2113]], "relaxed_in": "r²SCAN", "starting_structure": "a measured one from the Crystallography Open Database"}, "ground_state": {"method": "r²SCAN", "program": "dft", "energy_above_hull_meV_per_atom": 0, "magnetic_order": "antiferromagnetic"}, "notes_on_the_results": {"notes": ["It stopped with an error.", "The remaining notes are on the crystal's structure and ground state.", "In its magnetic order, a distortion shifts atoms by up to 0.03 Å, which is averaged out in the structure that is given.", "Without a U, the gap in r²SCAN of a compound with moments on an open d shell can be several times too narrow."]}, "run_times": {"this_calculation": ["The DFT code, check of an input that wasn't run, unfinished: 1 s on 16 vCPUs (AMD EPYC)."]}}